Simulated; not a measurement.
{"formula": "In4SnS4", "space_group": "Pa-3", "property": "vacancy", "of": {"defect": "In vacancy", "site": ["In", "24d", 0.0267, 0.5676, 0.7304], "ends_as": "Sn on In's site beside a vacancy of Sn", "charge": 0}, "method": {"name": "r²SCAN+rVV10 supercell, relaxed in a fixed cell", "program": "dft", "known_error": "In 25 pure metals the vacancy's energy was 0.3 eV from the measured one on average and up to 1.1 eV off, and five vacancies other than O's in compounds with a gap were 0.2 to 1.1 eV too low; no alloy or metallic compound was checked, and of magnetic compounds only two oxides, whose O vacancies were 0.3 and 0.9 eV too high."}, "notes": ["It is in a supercell of 72 atoms that repeats every 12.4 Å.", "In the compound the chemical potential of In is at most its element's, and wherever it is lower, the vacancy costs less by as much.", "Only the neutral defect was calculated, though in a crystal with a gap a charged one may cost less.", "An element's sites are numbered in the order in which the structure lists them.", "The values leave out spin–orbit coupling.", "The remaining notes are on the crystal's structure and ground state.", "The gap in r²SCAN+rVV10 is typically 20 to 30% too narrow, by our tests."], "values": {"formation_energy_with_its_atom_put_in_its_element_eV": 3.09, "the_same_with_no_atom_moved_eV": 4.73, "element_as": "fcc In (space group Fm-3m)", "change_of_net_moment_muB": 1.0}, "structure": {"cell": {"a": 12.416}, "sites": [["In", "8c", 0.2287, 0.2287, 0.2287], ["In", "24d", 0.0267, 0.5676, 0.7304], ["Sn", "8c", 0.0995, 0.0995, 0.0995], ["S", "8c", 0.4248, 0.4248, 0.4248], ["S", "24d", 0.073, 0.741, 0.176]], "relaxed_in": "r²SCAN+rVV10", "starting_structure": "a calculated one from the Materials Project"}, "ground_state": {"method": "r²SCAN+rVV10", "program": "dft", "energy_above_hull_meV_per_atom": 0, "magnetic_order": "none"}, "notes_on_the_results": {"notes": ["Of the sites that DFT relaxed, the cheapest is In2.", "Relaxing moves the nearest atoms: 3 S by 0.06 Å inwards on average; 1 Sn by 2.57 Å inwards. One Sn atom moves into the empty site and leaves its own, so the defect is an antisite beside a vacancy of Sn. The distances that shorten by 0.4 Å or more, to under 3.6 Å, are 3 S–Sn from 4.55 to 2.58 Å and 1 In–In from 4.45 to 3.09 Å.", "The crystal's gap in r²SCAN+rVV10 is 1.78 eV, and the vacancy leaves 1.0 electrons in it, about 0.4 eV above the valence band, and 1.0 empty states in it, about 1.4 eV above the valence band. Further empty levels lie down to about 0.2 eV under the conduction band.", "A learned potential (PET-OMat) gave DFT its first guesses. It also pushed the atoms around this vacancy to look for other minima, and the lowest that it reached in that way led DFT to a higher form. The potential also relaxed nearby atoms of other elements into the empty site. Only its lowest result was a further starting structure for DFT, with one Sn moved in from 2.8 Å away. That led to the lowest form. A form with the site still empty could persist behind a barrier, which wasn't calculated. Such a starting structure might lower another site too. Such a search can miss a still lower form. Also relaxed: In2 from its first guess, 0.45 eV higher (its largest move is Sn's 1.10 Å and its shortest new contact is S–Sn at 2.69 Å); In2 from a pushed guess, 0.68 eV higher (its largest move is S's 1.58 Å and its shortest new contact is S–Sn at 2.66 Å); In1, 1.03 eV higher (its largest move is Sn's 0.83 Å and its shortest new contact is Sn–Sn at 3.27 Å). Part of that comparison is only on the relaxation's coarser k-points."]}, "run_times": {"this_property": ["The learned potential PET-OMat, relaxations of a supercell with a vacancy (71 atoms, 2 defect positions): 48 s on 16 vCPUs (AMD EPYC).", "r²SCAN+rVV10 relaxation in a fixed cell, 10 runs (71 atoms, 4 k-points): from 36 s (spin-polarised, 4 steps) to 1.7 min (spin-polarised, 6 steps) on 16 vCPUs (AMD EPYC), summing to 11 min.", "r²SCAN+rVV10 single point, 13 runs (71 atoms, spin-polarised): from 26 s (4 k-points) to 3.8 min (3×3×3 k-mesh) on 16 vCPUs (AMD EPYC), summing to 11 min.", "r²SCAN+rVV10 relaxation in a fixed cell, 3 runs (4 k-points): from 60 s (71 atoms, spin-polarised, 4 steps) to 81 s (72 atoms, 7 steps) on 16 vCPUs (Intel Xeon), summing to 3.6 min.", "r²SCAN+rVV10 single point, 5 runs (71 atoms, 4 k-points, spin-polarised): 4.9 to 21 min each on 4 vCPUs (Intel Xeon), summing to 57 min.", "r²SCAN+rVV10 single point (71 atoms, 3×3×3 k-mesh, spin-polarised): 3.4 min on 16 vCPUs (Intel Xeon).", "Together these used 12 vCPU-hours.", "Its runs, timed or not, include those on the perfect crystal, but not any shared ones behind its element's energy.", "Besides those, the learned potential PET-OMat, relaxations with an atom of another element moved into the empty site: 8 min on 16 vCPUs (Intel Xeon), for 64 vacancies at once."]}}